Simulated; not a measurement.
{"formula": "NaCuHfSe2S", "space_group": "Cmcm", "property": "orbital make-up of the electronic states", "method": {"name": "r²SCAN, with Löwdin's projections of the states", "program": "our DFT code", "known_error": "In our tests on 61 crystals, our DFT code and VASP agreed within 0.05 eV on a centre and 1 point on a share nine times in ten, but another choice of orbitals often changes a share by 10 to 60% of itself, and typically moves a centre by 0.1 eV, or by 0.3 for an early metal's d and 0.7 for a metal's p."}, "notes": ["Our DFT code projects the states on free atoms' orbitals, made orthogonal by Löwdin's method, and our own script averages over energy, so counts and shares are approximate.", "A shell's centre is the mean energy of the middle 80% of its filled states, over all its element's atoms, and its marks are the means around their 10% and 90% points. Its count includes its share of the bonds, so a formally empty shell has one too.", "Energies are from the valence-band top, and states are counted down to −12 eV, or −17 for Hf 5d, Se 4p and S 3p. A shell may have gaps between its marks, so its centre is a mean and needn't be a level. Weight in a distant band can pull a mark far out, and the centre too.", "The shares of the highest filled and the lowest empty state are means over any states that are degenerate with them. Those within 0.3 eV can differ, since a flatter band nearby can outweigh that state.", "The rest of the states lies in shells that aren't named, such as most elements' outer s, or in no orbital, as between the atoms. Most metals' empty p shells aren't projected on, so their neighbours' counts and shares take in part of that weight.", "These states are calculated without spin–orbit coupling, which would split Hf 5d and Se 4p.", "The remaining notes are on the crystal's structure and ground state.", "r²SCAN puts Cu's and Ag's filled d levels too high, so such a compound's gap is typically 0.6 to 1.1 eV too narrow, and can close."], "values": {"filled_shells": {"Cu 3d": {"electrons_per_atom": 9.7, "centre_eV": -2.54, "lower_mark_eV": -4.1, "upper_mark_eV": -1.1}, "Hf 5d": {"electrons_per_atom": 2.7, "centre_eV": null, "lower_mark_eV": null, "upper_mark_eV": -1.5}, "Se 4p": {"electrons_per_atom": 4.8, "centre_eV": -3.13, "lower_mark_eV": -5.0, "upper_mark_eV": -1.1}, "S 3p": {"electrons_per_atom": 4.9, "centre_eV": -3.93, "lower_mark_eV": -5.7, "upper_mark_eV": -1.0}}, "shares_within_0.3_eV_of_the_valence_band_top_percent": {"Cu 3d": 33, "S 3p": 32, "Se 4p": 30, "Hf 5d": 3, "the rest": 2}, "shares_within_0.3_eV_of_the_conduction_band_bottom_percent": {"Hf 5d": 75, "Se 4p": 12, "Cu 3d": 2, "S 3p": 1, "the rest": 10}, "shares_of_the_highest_filled_state_percent": {"Se 4p": 34, "S 3p": 34, "Cu 3d": 31, "the rest": 1}, "shares_of_the_lowest_empty_state_percent": {"Hf 5d": 74, "Se 4p": 8, "Cu 3d": 4, "S 3p": 1, "the rest": 13}}, "structure": {"cell": {"a": 3.785, "b": 13.438, "c": 9.831}, "sites": [["Na", "4c", 0, 0.2611, 0.25], ["Cu", "4c", 0, 0.5306, 0.25], ["Hf", "4a", 0, 0, 0], ["Se", "8f", 0, 0.3641, 0.5534], ["S", "4c", 0, 0.9318, 0.25]], "relaxed_in": "r²SCAN", "starting_structure": "a calculated one from the Open Quantum Materials Database"}, "ground_state": {"method": "r²SCAN", "program": "our DFT code", "energy_above_hull_meV_per_atom": 13, "magnetic_order": "none"}, "notes_on_the_results": {"notes": ["Part of Hf 5d lies far down, among the s bands, which pull its lower mark down to −11.1 eV, and can pull its centre too, which comes out at −4.11 eV, so neither is given as a value."]}, "run_times": {"this_property": ["Our DFT code, r²SCAN single point with density of states (12 atoms, 192 k-points, 1,350-point k-mesh for the density of states): 26 s on 16 vCPUs (AMD EPYC)."]}}